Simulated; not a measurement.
{"formula": "Sr2RhTiO6", "space_group": "Fm-3m", "property": "magnetocrystalline anisotropy and orbital moments", "method": {"name": "r²SCAN with spin–orbit coupling, by second variation with a local stand-in for r²SCAN's exchange–correlation kernel in the spins' response", "program": "dft", "known_error": "On 20 ferromagnetic metals in our tests, given their measured structures and orders, it had the measured easy direction for 15 and the anisotropy constant within a factor of two for 10, but another order can reverse its sign."}, "notes": ["These values belong to the calculated collinear order, which may well not be the real one, and another order would have others.", "The finest k-mesh has 343 points, with 76 empty bands and a smearing of 0.1 eV.", "By its cubic symmetry the crystal has no anisotropy of second order.", "The remaining notes are on the crystal's structure and ground state.", "Without a U, r²SCAN can turn an insulating oxide or halide with moments into a metal.", "r²SCAN can give a metal moments that are too large, or that the real one lacks, and can choose the wrong order."], "caution": "The crystal's structure or ground state is in some doubt; see the notes after the results.", "structure": {"cell": {"a": 7.82}, "sites": [["Sr", "8c", 0.25, 0.25, 0.25], ["Rh", "4a", 0, 0, 0], ["Ti", "4b", 0.5, 0.5, 0.5], ["O", "24e", 0.2521, 0, 0]], "relaxed_in": "r²SCAN", "starting_structure": "a calculated one from the Alexandria database"}, "values": {"anisotropy_constant_MJ_per_m3": null}, "ground_state": {"method": "r²SCAN", "program": "dft", "energy_above_hull_meV_per_atom": 0, "magnetic_order": "ferromagnetic"}, "notes_on_the_results": {"notes": ["None of the figures below is given as a value, since it is an oxide or a halide that comes out as a metal, which is often false and then spoils the anisotropy.", "Spin–orbit coupling is added to the collinear state by second variation. In r²SCAN the spin moments within atomic spheres are Rh 0.48, Ti −0.04, O 0.07 μB. The net spin moment gives μ₀M = 0.10 T.", "Orbital moments within atomic spheres, in second variation, with the spins along a, and positive where parallel to the atom's spin: Rh 0.059; O 0.005 μB.", "The remaining notes are on the crystal's structure and ground state.", "The Rh ions lie on a symmetry axis and, by a rough count from the net moment, may have their d level partly filled. Uniform strains that split it led to no clearly lower state, but no run started from a Jahn–Teller distortion that alternates from ion to ion. So r²SCAN could have missed a gap that needs such a distortion, or an order of the orbitals or charges.", "The ground state leaves out spin–orbit coupling, which is strong on Rh, and can change or remove the moments, and with them the order and any gap."]}, "run_times": {"this_property": ["r²SCAN single point with force-theorem magnetic anisotropy (10 atoms, 7×7×7 k-mesh, spin-polarised): 30 s on 4 vCPUs (Intel Xeon)."]}}